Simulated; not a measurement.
{"step": "SiCl4* → SiCl3* + Cl*", "covered_by": "CH3*, 10 in the cell, or 6.5 a nm²", "face": "TaSi₂(10-12)", "about": "Part of a network of reactions for the thermal atomic layer deposition of TaSi2 on itself. The slab was cut from the crystal at rev-vdW-DF2's lattice (a = 4.800, c = 6.586 Å), and is 7.6 Å thick, with its lowest 52% of atoms held and Si outermost. In rev-vdW-DF2 it had the lowest surface energy of 24 endings of 6 low-index faces that aren't polar, each in its smallest cell, at chemical potentials midway between those of the film's equilibria with its two neighbouring solids. In rev-vdW-DF2's tests of this slab with Cl, CO and an adatom, a finer k-mesh than the energies' moved an energy of adsorption by up to 0.009 eV (0.6%), a wider cell (where the site was the same) by 0.01 eV (0.7%), and more held layers by 0.06 eV (3.8%), where the percentages are of those energies' mean size.", "method": "Plane-wave PAW DFT in our DFT code. rev-vdW-DF2 made the structures and vibrations, from starts that learned potentials proposed, and r²SCAN+rVV10, optB88-vdW and RPBE are single points on those structures. optB88-vdW is close kin to rev-vdW-DF2, so their agreement shows little. RPBE has no dispersion, so it binds large fragments too weakly, to the slab and to each other. A star marks what is adsorbed. Energies are electronic, with no zero-point energy unless they say so. PET-MAD ran with D3 dispersion. The slab is Ta27Si60, with its lowest 45 atoms held, in a cell of 1.53 nm² by 27.5 Å, with a dipole correction. Its k-mesh is 2×2 shifted for structures and 3×3 shifted for energies, which are extrapolated from a Gaussian smearing of 0.2 eV. Each energy had a search for lower electronic states. rev-vdW-DF2's also tested for a magnet, and the other methods have spin only where it found one. In a bond or a structure the slab's atoms are marked (s) and the layer's (l), and z is from the slab's highest atom under the layer alone. Atoms count as bonded within 1.22 times the sum of their covalent radii plus 0.1 Å, and hollows of different stacking aren't told apart. Wavenumbers are with the slab held still, so by the reduced mass the stretch of a bond to one of its atoms is too low, by up to about half where that atom is much the lighter. The layer is held still too, so the stretch of a heavy atom's bond to one of its light atoms can be several times too low. The layer's copies are spectators, and whatever the equation names is added to them. Every structure has that same count, which stay whole on the slab but are arranged anew, and its energy is taken against the layer alone, as its own search arranged it, which needn't be the lowest way. What is added can squeeze the spectators into the rest of a small cell, which can cost more than on a wide face at this coverage. Only a metal atom that is added, bare or in a complex, may bond to spectators, and not if one of its ligands is their like. Any other bond to one counts as another species, and so as another step. Whether such a layer would form, or last at a process's temperature, isn't tested here. Each reactant and product is at its lowest found, in a cell of its own with the whole layer. But SiCl4* was sought by landing the free molecule, so a lower form may lie behind a barrier. A path may pass through such a form, and the values still count from the given one.", "the_layer_alone_in_rev-vdW-DF2": {"copies_by_their_bonds": {"C to 1 Si": 6, "C to 1 Si and 1 Ta; H to 1 Ta": 4}, "it_rebuilds_the_face": "It moves atoms of the slab by up to about 0.9 Å."}, "search": "The learned potential PET-MAD began 18 scans and 40 guesses with the bonds half made, tried tops in 64 further arrangements of the spectators, and refined the lowest. DFT tried 3 of its lowest paths, and a lower one may exist. Moves between sites, of the spectators too, are taken to be faster than the step.", "known_errors": ["Against 15 barriers of small molecules on Ru, Rh, Ir and NiAl, derived from measurements (three are those of functionals that match molecular beams, one of them RPBE), the mean absolute error was 0.41 eV (46% of the mean size) in rev-vdW-DF2, 0.50 (55%) in r²SCAN+rVV10, 0.35 (39%) in optB88-vdW and 0.16 (18%) in RPBE. On average rev-vdW-DF2 put the 7 from the gas 0.56 eV (77%) too low, the 5 splittings on the surface 0.29 eV (31%) too low and the 3 recombinations 0.28 eV (22%) too high. In rev-vdW-DF2, 29 differences between them of over 0.2 eV (0.87 on average) were 58% off, and 86% had the right sign. So rev-vdW-DF2 missed our pass mark (0.2 eV and 25%, with differences under 50% off and 85% right in sign). RPBE met it. Trends between faces are barely tested. No measured case had a halogen, a precursor or a large ligand, or was on Mo or a silicide.", "That check is of clean faces. Among spectators only two values were checked, water's binding among O on Ru and CO's barrier to burning among O on Rh (with 0.44 of a layer, against the measured 0.5), and the mean absolute error was 0.18 eV (20% of the mean size) in rev-vdW-DF2, 0.33 (37%) in r²SCAN+rVV10, 0.18 (21%) in optB88-vdW and 0.27 (30%) in RPBE. These are too few for a pass.", "A lower arrangement may exist. A fragment that is no step's reactant has seldom had such a start.", "Of 161 random states and tops on covered faces, a search twice as long from another seed found one lower by over 0.1 eV for 29 (18%), by 1.12 eV at most, and only a higher one for 25. It found one for 1 of the 2 that had none.", "In 14 random cases with no spin in the narrower cells, VASP's r²SCAN+rVV10 gave the saddles' heights over their two ends within 0.008 eV of this program's on average (1.0% of their mean size), and 0.04 eV at worst."], "outcome": "The top is a saddle that was converged on DFT's forces, with a negative curvature along its mode. DFT relaxations from its two sides gave the structures before and after it. Those could stop at 0.05 eV/Å, so either may be a shelf and no true minimum.", "top_above_the_reactants_eV": {"covered": {"rev-vdW-DF2": 0.74, "r²SCAN+rVV10": 0.95, "optB88-vdW": 0.68, "RPBE": 1.29, "range": "0.61 eV, 67% of their mean size (0.27 eV without RPBE)"}, "clean": {"rev-vdW-DF2": 0.49, "r²SCAN+rVV10": 0.58, "optB88-vdW": 0.54, "RPBE": 0.78}}, "top_above_the_free_molecule_eV": {"covered": {"rev-vdW-DF2": 0.38, "r²SCAN+rVV10": 0.57, "optB88-vdW": 0.18, "RPBE": 1.51, "range": "1.33 eV, 202% of their mean size (0.39 eV without RPBE)", "signs": "agree"}, "clean": {"rev-vdW-DF2": 0.08, "r²SCAN+rVV10": 0.16, "optB88-vdW": 0.02, "RPBE": 1.01}}, "rates": {"about": "By transition-state theory, at kT/h over the highest in free energy of the top and the two sides, with no tunnelling, diffusion or count of equivalent paths. Where two fragments meet, a constant is per site, and is to be multiplied by both coverages. The adsorbate's atoms vibrate harmonically on a rigid slab, with imaginary modes and those under 50 cm⁻¹ raised to that, which understates the entropy of what is loosely bound. They leave out the layer's own vibrations and the entropy of its arrangements. The products apart have no energy here, so no rise to them is counted.", "°C": [200, 300, 400], "forward": {"rev-vdW-DF2_zero_point_change_to_the_top_eV": -0.05, "rev-vdW-DF2_prefactor_over_the_top_at_300_°C_per_s": "1.1e+13", "log10_rate_constant_per_s": {"rev-vdW-DF2": [5.6, 7.0, 7.9], "r²SCAN+rVV10": [3.4, 5.2, 6.4], "optB88-vdW": [6.3, 7.5, 8.4], "RPBE": [-0.3, 2.1, 3.8], "range": [6.6, 5.4, 4.6], "range_without_RPBE": [2.9, 2.3, 2.0]}}, "from_the_gas": {"about": "Of an ideal gas that is trapped at every collision, and then either leaves or takes this step, on 15 sites a nm². It assumes a free way to where the path begins, which may be a ready hole in the layer, so the real chance may be orders of magnitude lower.", "collisions_per_site_and_s_at_10_Pa": [6200.0, 5600.0, 5200.0], "log10_chance_per_collision_if_the_way_in_is_free": {"rev-vdW-DF2": [-6.9, -6.0, -5.4], "r²SCAN+rVV10": [-8.8, -7.6, -6.7], "optB88-vdW": [-4.8, -4.3, -3.9], "RPBE": [-18.9, -15.9, -13.8], "range": [14.1, 11.6, 9.9], "range_without_RPBE": [4.0, 3.3, 2.8]}}}, "in_rev-vdW-DF2": {"apart": {"SiCl4*": "it lies clear of the slab"}, "along_the_path": {"before": {"eV_against_the_top_on_the_structures_mesh": -0.67, "parting_Si2–Cl5_Å": 2.03, "bonded": "it lies clear of the slab"}, "top": {"eV_against_the_top_on_the_structures_mesh": 0.0, "parting_Si2–Cl5_Å": 2.53, "bonded": "Cl to 1 Ta"}, "after": {"eV_against_the_top_on_the_structures_mesh": -0.11, "parting_Si2–Cl5_Å": 3.23, "bonded": "Cl to 1 Ta"}}, "at_the_top": {"bonds_to_the_slab_Å": {"Cl5–Ta(s)": [2.65]}, "own_bonds_Å": {"Cl1–Si2": 2.1, "Si2–Cl3": 2.11, "Si2–Cl4": 2.09, "Si2–Cl5": 2.53}, "bader_charge_e": -0.63, "bader_charges_e": {"Cl1": -0.72, "Si2": 2.1, "Cl3": -0.71, "Cl4": -0.71, "Cl5": -0.59}, "work_function_eV": {"the_layer_alone": 3.65, "with_it": 4.38}, "wavenumbers_cm-1": "100i 22 31 38 51 56 70 135 141 146 164 217 400 487 506", "to_the_nearest_spectators_Å": ["Si2–H(l) 2.93", "Cl3–H(l) 2.99", "Cl5–H(l) 3.12"], "structure_Å": "Cl1 0.00 0.00 4.35; Si2 1.68 1.00 3.59; Cl3 3.33 -0.24 4.04; Cl4 1.90 2.73 4.74; Cl5 0.82 1.68 1.31; Ta(s) 1.45 1.56 -1.26; H(l) 0.99 -1.23 1.82; H(l) 5.17 0.75 1.90; H(l) -0.87 4.30 1.09"}}, "notes": ["In RPBE the reactant lies above the free molecule at this structure, so barriers and rates from that state mean little there."], "doubts": ["Some of these results are doubtful; see the notes after them."], "notes_on_the_results": {"doubts": ["SiCl4*, with the layer, moves an atom of the slab by about 0.87 Å, so it doesn't simply lie on the face as that was cut.", "The top, with the layer, moves an atom of the slab by about 1.17 Å, so it doesn't simply lie on the face as that was cut.", "Past the top one product has yet to bond to the surface. DFT didn't follow the rest of the way, so the barrier may be too low."]}, "run_times": ["a search for a fragment's layers with the learned potential PET-MAD (167 atoms): 6,184 s on 16 vCPUs (AMD EPYC).", "anneals by molecular dynamics, and relaxations with a learned potential, and not DFT (127 atoms): 109 s on one shared H100.", "relaxations with a learned potential, and not DFT (127 atoms): 2 s on one shared H100.", "rev-vdW-DF2 relaxation of a slab in our DFT code, 5 runs (127 atoms): 189 to 1,413 s each on 16 vCPUs (AMD EPYC, Intel Xeon).", "rev-vdW-DF2 single point on a slab in our DFT code, with a search for lower electronic states, 4 runs (127 to 132 atoms): 55 to 1,370 s each on 16 vCPUs (AMD EPYC, Intel Xeon).", "a search for a fragment's poses with the learned potential PET-MAD (92 atoms): 596 s on 16 vCPUs (AMD EPYC).", "a search for a step's saddles with the learned potential PET-MAD, 2 runs (92 to 132 atoms): 1,840 to 2,051 s each on 16 vCPUs (AMD EPYC).", "a search for a fragment's poses among spectators with the learned potential PET-MAD (132 atoms): 803 s on 16 vCPUs (Intel Xeon).", "rev-vdW-DF2 search for a saddle and its ends in our DFT code, with the learned potential PET-MAD choosing the steps (132 atoms): 4,694 s on 16 vCPUs (Intel Xeon).", "r²SCAN+rVV10 single point on a slab in our DFT code, with a search for lower electronic states, 2 runs (127 to 132 atoms): 207 to 417 s each on 16 vCPUs (AMD EPYC, Intel Xeon).", "optB88-vdW single point on a slab in our DFT code, with a search for lower electronic states, 2 runs (127 to 132 atoms): 195 to 313 s each on 16 vCPUs (Intel Xeon).", "RPBE single point on a slab in our DFT code, with a search for lower electronic states, 2 runs (127 to 132 atoms): 141 to 226 s each on 16 vCPUs (Intel Xeon).", "rev-vdW-DF2 force constants of an adsorbate by finite differences in our DFT code (132 atoms): 2,704 s on 16 vCPUs (Intel Xeon)."]}